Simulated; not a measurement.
{"formula": "BaTa2V2O11", "space_group": "R-3m", "property": "elastic stiffness", "method": {"name": "r²SCAN, from the stresses under strains of about 1% with the atoms relaxed, at 0 K", "program": "dft", "known_error": "In our tests of r²SCAN on semiconductors and insulators without moments, the bulk modulus was typically 6% from the measured one (167 crystals), and the shear modulus 4%, mostly too high (57)."}, "notes": ["The constants are the independent ones, in Voigt's notation, with x along a and y in the plane of a and b.", "The first three moduli are a polycrystal's, as Hill's means of Reuss's and Voigt's bounds, and they give the sound speeds and the Debye temperature. The hydrostatic bulk modulus is a single crystal's, in the limit of zero pressure. The minimum conductivity is Cahill's estimate of what vibrations alone would carry in the same solid fully disordered, at high temperature, and isn't the crystal's.", "An elastically stable crystal can still have unstable vibrations.", "The values leave out spin–orbit coupling.", "The remaining notes are on the crystal's structure and ground state.", "In our tests on thirteen oxides of pentavalent V, the gap in r²SCAN was from 13% narrower than the measured one to 30% wider, and more often wider.", "With spin–orbit coupling a gap in r²SCAN is usually too narrow, so it needn't be nearer the real one than the gap without."], "structure": {"cell": {"a": 5.552, "c": 28.278}, "sites": [["Ba", "3a", 0, 0, 0], ["Ta", "6c", 0, 0, 0.1307], ["V", "6c", 0, 0, 0.3984], ["O", "6c", 0, 0, 0.3404], ["O", "9d", 0.5, 0, 0.5], ["O", "18h", 0.1614, 0.8386, 0.0832]], "relaxed_in": "r²SCAN", "starting_structure": "a calculated one, made by putting other elements into a structure from the Materials Project or the Crystallography Open Database and relaxing it with the learned potential PET-OMat"}, "values": {"bulk_modulus_GPa": 94.7, "shear_modulus_GPa": 44.0, "young_modulus_GPa": 114, "poisson_ratio": 0.3, "elastically_stable": true, "elastic_constants_GPa": {"C11": 185, "C12": 83.9, "C13": 55.7, "C33": 121, "C44": 40.1, "C14": 12.1}, "density_g_per_cm3": 5.13, "hydrostatic_bulk_modulus_GPa": 91.4, "bulk_modulus_bounds_GPa": [91.4, 97.9], "shear_modulus_bounds_GPa": [42.1, 45.8], "universal_anisotropy_index": 0.52, "bulk_over_shear_modulus": 2.15, "young_moduli_along_x_y_z_GPa": [131, 131, 98.0], "linear_compressibilities_along_x_y_z_per_TPa": [2.48, 2.48, 5.97], "longitudinal_sound_speed_km_per_s": 5.47, "transverse_sound_speed_km_per_s": 2.93, "mean_sound_speed_km_per_s": 3.27, "debye_temperature_K": 389, "minimum_lattice_thermal_conductivity_W_per_m_K": 1.0}, "ground_state": {"method": "r²SCAN", "program": "dft", "energy_above_hull_meV_per_atom": 0, "magnetic_order": "none"}, "run_times": {"this_property": ["r²SCAN relaxation in a fixed cell for the elastic constants, 5 runs (16 atoms, 81 k-points): from 10 s (4 steps) to 20 s (6 steps) on 16 vCPUs (AMD EPYC), summing to 75 s."]}}